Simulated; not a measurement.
{"formula": "AgCuIn2S4", "space_group": "I-42m", "property": "point defect", "of": {"defect": "Sn on In's site"}, "method": {"name": "HSE06 supercell at one k-point, with the atoms held where r²SCAN left them after a search in PBEsol, and corrected for its size", "program": "VASP 6.6.1, with our DFT code for the band gap and the permittivities, and pydefect 0.10.1 for the correction"}, "notes": ["Only the nearest neighbours are listed, so longer bonds may be left out.", "The remaining notes are on the crystal's structure and ground state.", "r²SCAN puts Cu's and Ag's filled d levels too high, so such a compound's gap is typically 0.6 to 1.1 eV too narrow, and can close."], "caution": "Some of these results are doubtful; see the notes after them.", "structure": {"cell": {"a": 5.681, "c": 11.296}, "sites": [["Ag", "2a", 0, 0, 0], ["Cu", "2b", 0, 0, 0.5], ["In", "4d", 0, 0.5, 0.25], ["S", "8i", 0.2316, 0.2316, 0.3803]], "relaxed_in": "r²SCAN", "starting_structure": "a calculated one from the Alexandria database"}, "values": {"host_band_gap_eV": 1.08, "stable_charges": [1, 0], "further_charges_may_be_stable": true, "transition_levels": [{"charges": "+1/0", "above_valence_band_eV": null, "below_conduction_band_eV": null}]}, "ground_state": {"method": "r²SCAN", "program": "our DFT code", "energy_above_hull_meV_per_atom": 6, "magnetic_order": "none"}, "notes_on_the_results": {"notes": ["Charges from +1 to −1 were calculated, in a supercell of 48 atoms whose images lie 10.6 Å apart. There, at one mean-value k-point, away from Γ, VASP relaxed ten defect structures with PBEsol, and then, with r²SCAN, the best at each charge that the defect held. A relaxation stops, often at its first step in the second functional, once it is predicted to gain under 4 meV more in the first or 8 meV in the second, and that gain is counted. One that runs out of steps may have up to 50 meV left. The size correction (after Kumagai and Oba) uses a static permittivity of 9.9 to 11.2 by axis, from our DFT code's perturbation theory with r²SCAN. That functional gives this crystal a direct gap of only 0.31 eV, so the permittivity is a rough one, from a coarse k-mesh that avoids the points of high symmetry.", "VASP then ran HSE06 on three of the defect's structures and on the perfect cell, with the atoms held. Those are the states that were stable in r²SCAN or might become so, and the hybrid hasn't tested any other charge. The valence-band top is the perfect cell's highest level, moved by r²SCAN's step from its k-point to the true top, and the gap of 1.1 eV is HSE06's by our DFT code.", "As the Fermi level rises through the gap, the defect's charge goes from +1 to 0. (+1/0) isn't settled: at a charge of 0, not every starting structure settled in the search for a distortion that traps its electron. It isn't known whether the defect can turn negative.", "Counting from the valence-band top, the study from r²SCAN's energies, in the same gap, has (+1/0) not settled.", "At a charge of +1, it has 4 S at 2.46 Å, where In had 4 S at 2.49 Å.", "These further numbers aren't settled. By HSE06's own states, at +1, 0 and −1, (+1/0) lies 0.11 eV inside the conduction band."], "on_the_method": {"known_error": "Twenty donors' levels were 0.13 eV from measured ones on average, but the eight deeper than 0.1 eV were 0.3 off and the worst 1.2."}}, "run_times": {"this_property": ["Our DFT code, r²SCAN single point (8 atoms, 75 k-points): 7 s on 4 vCPUs (AMD EPYC).", "Our DFT code, HSE06 single point (8 atoms, 75 k-points): 29 s on 16 vCPUs (AMD EPYC).", "Our DFT code, r²SCAN single point with band energies (8 atoms, 5×5×5 k-mesh, bands at 4 k-points): 8 s on 4 vCPUs (AMD EPYC).", "Our DFT code, r²SCAN DFPT permittivity and Born charges with their ground state (8 atoms, 75 k-points): 9.4 min on 4 vCPUs (AMD EPYC).", "Our DFT code, r²SCAN DFPT Γ-point phonons with their ground state (8 atoms, 75 k-points): 7.6 min on 16 vCPUs (AMD EPYC).", "pydefect, finite-size charge corrections, 14 runs: 1 to 3 s each on 4 vCPUs, summing to 33 s.", "Its runs, timed or not, include those on the perfect crystal, and the semilocal search for the defect's structures."]}}